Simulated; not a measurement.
{"formula": "Ba2Ir2In3Sn", "space_group": "Cm", "property": "electric field gradients and quadrupole couplings", "method": {"name": "r²SCAN", "program": "dft", "known_error": "These runs use's own PAW data, which differ from the ground state's."}, "notes": ["The gradients are for atoms at rest. Vzz is the tensor's principal value of largest size. A coupling is the size of eQVzz/h, for the isotope's tabulated quadrupole moment Q (Stone, IAEA, INDC(NDS)-0833, 2021). A site's number counts its element's sites in the structure's order.", "Spin–orbit coupling is left out, which can move the gradients at and beside Ir, In and Sn. In our tests it moved some heavy elements' by next to nothing, and Bi's in Bi₂Se₃ by over half."], "caution": "Some of these results are doubtful; see the notes after them.", "structure": {"cell": {"a": 11.833, "b": 4.481, "c": 7.99, "beta": 90.23}, "sites": [["Ba", "2a", 0, 0, 0], ["Ba", "2a", 0.1024, 0, 0.5026], ["Ir", "2a", 0.2679, 0, 0.9926], ["Ir", "2a", 0.8306, 0, 0.5046], ["In", "2a", 0.3802, 0, 0.3034], ["In", "2a", 0.3853, 0, 0.6907], ["In", "2a", 0.7196, 0, 0.1957], ["Sn", "2a", 0.7203, 0, 0.8073]], "relaxed_in": "r²SCAN", "starting_structure": "a calculated one from the Open Quantum Materials Database"}, "values": {"sites": {"Ba1": {"Vzz_1e21_V_per_m2": -11.6, "asymmetry": 0.94, "isotope": "137Ba", "quadrupole_coupling_size_MHz": 66.0, "highest_NQR_line_MHz": 37.6}, "Ba2": {"Vzz_1e21_V_per_m2": 10.9, "asymmetry": 0.91, "isotope": "137Ba", "quadrupole_coupling_size_MHz": 62.0, "highest_NQR_line_MHz": 35.0}, "Ir1": {"Vzz_1e21_V_per_m2": 22.1, "asymmetry": 0.25, "Vzz_axis": "at 81° to its shortest bond (to Sn)", "isotope": "191Ir", "quadrupole_coupling_size_MHz": 437, "highest_NQR_line_MHz": 221}, "Ir2": {"Vzz_1e21_V_per_m2": 18.0, "asymmetry": 0.1, "Vzz_axis": "along a", "isotope": "191Ir", "quadrupole_coupling_size_MHz": 356, "highest_NQR_line_MHz": 178}, "In1": {"Vzz_1e21_V_per_m2": 12.4, "asymmetry": 0.12, "isotope": "115In", "quadrupole_coupling_size_MHz": 232, "highest_NQR_line_MHz": 38.6}, "In2": {"Vzz_1e21_V_per_m2": 12.4, "asymmetry": 0.03, "isotope": "115In", "quadrupole_coupling_size_MHz": 231, "highest_NQR_line_MHz": 38.5}, "In3": {"Vzz_1e21_V_per_m2": 11.6, "asymmetry": 0.06, "isotope": "115In", "quadrupole_coupling_size_MHz": 217, "highest_NQR_line_MHz": 36.1}, "Sn": {"Vzz_1e21_V_per_m2": 11.6, "asymmetry": 0.38}}}, "ground_state": {"method": "r²SCAN", "program": "dft", "energy_above_hull_meV_per_atom": 3, "magnetic_order": "none"}, "notes_on_the_results": {"notes": ["By Löwdin's projections in the DFT code, Ir1's d orbitals hold 8.24 electrons, and dxy + dx²−y² − (dxz + dyz)/2 − dz² is −0.12, with z along the axis of Vzz; Ir2's d orbitals hold 8.26 electrons, and dxy + dx²−y² − (dxz + dyz)/2 − dz² is −0.11, with z along the axis of Vzz. These counts move charge from anions to cations, so they compare only between sites with like neighbours, and to about 0.03 electron. A positive imbalance makes Vzz more positive, but uneven p orbitals, which aren't counted, often outweigh it.", "The gradient at Ir1 and Ir2 is less sure than the known error says.", "At Ba1, Ba2, In1, In2, In3 and Sn, a coarser mesh of k-points may change the gradient by up to a quarter, or by 0.04 × 10²¹ V/m² where it is small.", "Where the asymmetry is near 1, Vzz's sign and axis say little."]}, "run_times": {"this_property": ["r²SCAN single point with electric field gradients (8 atoms, 1,944 k-points): 50 s on 16 vCPUs (Intel Xeon).", "r²SCAN single point with electric field gradients on a coarser k-mesh as a check (8 atoms, 864 k-points): 84 s on 4 vCPUs (Intel Xeon).", "r²SCAN single point (8 atoms, 480 k-points): 26 s on 16 vCPUs (AMD EPYC).", "Together these used 26 vCPU-minutes."]}}